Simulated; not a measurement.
{"formula": "K4ZnCl6", "space_group": "R-3c", "property": "refractive index and optical absorption", "method": {"name": "r²SCAN+rVV10 by independent particles, moved to HSE06's gap, without excitons, local fields, phonons or spin–orbit coupling", "program": "dft", "known_error": "In our tests on 54 crystals with direct gaps over 1.2 eV, it missed the refractive index measured below the gap by 3% on average, while Abbe numbers were about a quarter too high, and absorption near the edge was often only half the measured."}, "notes": ["The onsets rest on HSE06's gap, which is too narrow in such halides, and leave out excitons, which lower a real edge and so take back part of that error. In our tests on five, that gap lay from 1.5 eV under the measured edge of absorption to 0.3 above it.", "The remaining notes are on the crystal's structure and ground state.", "The gap of a halide in r²SCAN+rVV10 is typically 25 to 35% too narrow, by our tests."], "structure": {"cell": {"a": 11.779, "c": 14.671}, "sites": [["K", "6a", 0, 0, 0.25], ["K", "18e", 0.3748, 0, 0.25], ["Zn", "6b", 0, 0, 0], ["Cl", "36f", 0.0293, 0.1861, 0.402]], "relaxed_in": "r²SCAN+rVV10", "starting_structure": "a guess, made by putting other elements into another crystal's structure, and relaxing or resizing it with learned potentials"}, "values": {"refractive_index_at_long_wavelengths": 1.64, "electronic_permittivity": 2.69, "refractive_index_at_589_nm": 1.66, "birefringence_at_long_wavelengths": 0.005, "birefringence_at_589_nm": 0.005, "abbe_number": 47, "onset_of_direct_absorption_at_1_per_μm_eV": 5.98, "onset_above_band_gap_eV": 0.22, "onset_of_direct_absorption_at_10_per_μm_eV": 6.41, "direct_absorption_at_589_nm_per_μm": 0, "efficiency_of_an_ideal_solar_cell_0.5_μm_thick_by_direct_absorption_percent": 0.0}, "ground_state": {"method": "r²SCAN+rVV10", "program": "dft", "energy_above_hull_meV_per_atom": 17, "magnetic_order": "none"}, "notes_on_the_results": {"notes": ["Every transition is moved up by 0.88 eV, which makes the least direct gap 5.82 eV, as in HSE06. The band gap in HSE06 is 5.76 eV, and without phonons nothing is absorbed between the two.", "The transition across r²SCAN+rVV10's least direct gap, at Γ, is forbidden or nearly so: its Kane energy 2|p|²/m is under 0.01 eV. The first transition at that point whose mean Kane energy is 1 eV or more lies 0.15 eV higher.", "Some polarisation reaches 1 per μm at 5.97 eV, and at 6.08 eV all of them do, a spread of 0.11 eV. By axis, it is first reached at 5.97 eV across c and 6.08 eV along c.", "Up to 13 eV, the mean ε₂, smoothed by 0.1 eV, has peaks of 1.3 at 6.8 eV, 4.2 at 8.7 eV and 3.6 at 10.0 eV."]}, "run_times": {"this_property": ["HSE06 single point with band energies (22 atoms, 3×3×3 k-mesh, bands at 3 k-points): 46 s on 16 vCPUs (Intel Xeon).", "r²SCAN+rVV10 single point with independent-particle optics (22 atoms, 32 k-points, 196 bands, k·p interpolation between the k-points): 51 s on 4 vCPUs (AMD EPYC).", "r²SCAN+rVV10 single point with independent-particle optics (22 atoms, 32 k-points, 1 k-point for the optics, 59 empty bands): 23 s on 4 vCPUs (AMD EPYC).", "Together these used 17 vCPU-minutes."]}}